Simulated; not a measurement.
{"formula": "Y2PSe", "space_group": "Pmmn", "property": "orbital make-up of the electronic states", "method": {"name": "r²SCAN, with Löwdin's projections of the states", "program": "our DFT code", "known_error": "In our tests on 61 crystals, our DFT code and VASP agreed within 0.05 eV on a centre and 1 point on a share nine times in ten, but another choice of orbitals often changes a share by 10 to 60% of itself, and typically moves a centre by 0.1 eV, or by 0.3 for an early metal's d and 0.7 for a metal's p."}, "notes": ["Our DFT code projects the states on free atoms' orbitals, made orthogonal by Löwdin's method, and our own script averages over energy, so counts and shares are approximate.", "A shell's centre is the mean energy of the middle 80% of its filled states, over all its element's atoms, and its marks are the means around their 10% and 90% points. Its count includes its share of the bonds, so a formally empty shell has one too.", "Energies are from the Fermi level, and states are counted down to −17 eV. A shell may have gaps between its marks, so its centre is a mean and needn't be a level. Weight in a distant band can pull a mark far out, and the centre too.", "Densities of states are of both spins, and are converged to about 5%, except beside narrow peaks and in dips. Those at the Fermi level are averaged over about 0.1 eV, so beside a steep edge they take in its tail.", "The rest of the states lies in shells that aren't named, such as most elements' outer s, or in no orbital, as between the atoms. Most metals' empty p shells aren't projected on, so their neighbours' counts and shares take in part of that weight.", "The d shell of Y is wide enough to take in part of the neighbours' states, so its weight in the filled states and at the Fermi level can be too high.", "These states are calculated without spin–orbit coupling, which would split Se 4p."], "structure": {"origin_choice": 2, "cell": {"a": 4.029, "b": 5.705, "c": 8.162}, "sites": [["Y", "2a", 0.25, 0.25, 0.1107], ["Y", "2a", 0.25, 0.25, 0.6468], ["P", "2b", 0.25, 0.75, 0.125], ["Se", "2b", 0.25, 0.75, 0.6201]], "relaxed_in": "r²SCAN", "starting_structure": "a calculated one from the Alexandria database"}, "values": {"filled_shells": {"Y 4d": {"electrons_per_atom": 2.1, "centre_eV": null, "lower_mark_eV": null, "upper_mark_eV": -0.5}, "P 3p": {"electrons_per_atom": 4.0, "centre_eV": -3.41, "lower_mark_eV": -4.7, "upper_mark_eV": -2.7}, "Se 4p": {"electrons_per_atom": 4.7, "centre_eV": -4.89, "lower_mark_eV": -5.9, "upper_mark_eV": -3.6}}, "states_at_the_fermi_level_per_eV_per_atom": 0.27, "mean_states_per_eV_per_atom_in_ranges_from_the_fermi_level": {"−1.5 to 0 eV": 0.17, "−0.3 to 0 eV": 0.25, "0 to 0.3 eV": 0.31, "0 to 1.5 eV": 0.51}, "shares_at_the_fermi_level_percent": {"Y 4d": 84, "Se 4p": 5, "P 3p": 5, "the rest": 6}, "states_at_the_fermi_level_per_eV_per_atom_of_its_element": {"Y 4d": 0.45, "P 3p": 0.051, "Se 4p": 0.054}}, "ground_state": {"method": "r²SCAN", "program": "our DFT code", "energy_above_hull_meV_per_atom": 10, "magnetic_order": "none"}, "notes_on_the_results": {"notes": ["Part of Y 4d lies far down, among the s bands, which pull its lower mark down to −10.0 eV, and can pull its centre too, which comes out at −3.86 eV, so neither is given as a value.", "Within 1.5 eV of the Fermi level the density of states, per eV and atom and averaged over about 0.1 eV, is highest (0.79) at the upper end of that range. Within 1.5 eV of the Fermi level it is lowest (0.018) at the lower end of that range.", "The remaining notes are on the crystal's structure and ground state.", "The crystal lies 10 meV per atom above another structure of this formula, one built by analogy with a form of Y₂PS, in space group R-3m."]}, "run_times": {"this_property": ["Our DFT code, r²SCAN single point with density of states (8 atoms, 270 k-points, 1,536-point k-mesh for the density of states): 28 s on 16 vCPUs (AMD EPYC)."]}}